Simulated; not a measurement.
{"series": "ZrO2 with 3 X on cation sites and 3 anion vacancies, in a cell of 32 formula units, stress-free", "what_changes": "the element X", "about": "These values are gathered from the members' own records, and the series may have further members that aren't given here. A pair of members is compared in the methods that have both. The methods disagree on it if two put it in opposite orders, each by more than any stated margin, and it's otherwise too close to tell if one is within that margin. Signs are counted likewise. A percentage is null where the mean size is within the margin. Agreement between methods doesn't show that they're right.", "quantities": [{"quantity": "the monoclinic (P2₁/c) phase's energy over the polar phase's, in meV per formula unit", "methods_and_checks": ["DFT, from structures that the learned potential PET-MAD proposed. Each semilocal functional has its own relaxations, and any other method is a single point on those of r²SCAN+rVV10. The nearest checks against measurements follow, for r²SCAN+rVV10. The tetragonal phase's energy over the monoclinic's at 0 K, against the heats of that change in hot HfO2 and ZrO2: 28% too high on 2 values (mark 30%); the change is 98% off. This missed our marks. Whether the dopants with which one lab found a high remanent polarisation (Y, La, Sr, Ba, Nd, Sm and Er) favour polar over monoclinic HfO2, at 6.25%, more than those with a low one (Al, Ga, In, Mg, Co and Ni): 42 of 42 pairs go the right way. This met our marks. The order within either group wasn't tested. Which way HfO2's phases move with more Y, Sr, Ba, Mg or Ce, against experiment: 5 of 6 go the right way. This met our marks. The wrong one is Mg's."], "members": [{"member": "Sr", "note": "The polar phase isn't kept in LDA.", "r²SCAN": -23.3, "PBEsol": -25.9}, {"member": "Mg", "note": "Its own record lists a doubt. Of two searches for the stress-free polar phase, before any neutral vacancy was added, the less distorted cell was kept, which lay 22% of the way to another phase or variant. The other, at 36%, was 7 meV per formula unit lower in r²SCAN+rVV10.", "r²SCAN": -42.7, "PBEsol": -44.0, "LDA": -29.1, "HSE06": -56.6}, {"member": "Ca", "note": "The polar phase isn't kept in r²SCAN. Its own record lists a doubt. The cell that is listed as the polar phase is strongly distorted, and lies 28% of the way to the tetragonal phase.", "PBEsol": -37.6, "LDA": -21.5, "HSE06": -52.2}, {"member": "Ba", "note": "Its own record lists a doubt. The cell that is listed as the polar phase is strongly distorted, and lies 30% of the way to the tetragonal phase.", "r²SCAN": 0.6, "PBEsol": 0.6, "LDA": 15.5, "HSE06": -7.7}, {"member": "Be", "note": "Its own record lists a doubt. Of two searches for the stress-free polar phase, before any neutral vacancy was added, the less distorted cell was kept, which lay 24% of the way to another phase or variant. The other, at 27%, was 17 meV per formula unit lower in r²SCAN+rVV10.", "r²SCAN": -65.7, "PBEsol": -62.4, "LDA": -51.3, "HSE06": -78.3}, {"member": "Zn", "r²SCAN": -45.1, "PBEsol": -44.6, "LDA": -32.8, "HSE06": -59.1}, {"member": "Cd", "note": "The polar phase isn't kept in LDA. Its own record lists a doubt. The cell that is listed as the polar phase is strongly distorted, and lies 31% of the way to the tetragonal phase.", "r²SCAN": -41.3, "PBEsol": -43.1, "HSE06": -53.8}, {"member": "Pb", "r²SCAN": -9.3, "PBEsol": -13.8, "LDA": -5.4, "HSE06": -14.9}, {"member": "Ni", "note": "The polar phase isn't kept in LDA.", "r²SCAN": -32.5, "PBEsol": -33.6, "HSE06": -46.8}, {"member": "Co", "r²SCAN": -48.9, "PBEsol": -47.4, "LDA": -34.5, "HSE06": -63.1}, {"member": "Mn", "note": "Its own record lists a doubt. Of two searches for the stress-free polar phase, before any neutral vacancy was added, the less distorted cell was kept, which lay 20% of the way to another phase or variant. The other, at 28%, was 5 meV per formula unit lower in r²SCAN+rVV10.", "r²SCAN": -38.9, "PBEsol": -40.5, "LDA": -26.1, "HSE06": -53.1}]}, {"quantity": "the tetragonal (P4₂/nmc) phase's energy over the polar phase's, in meV per formula unit", "methods_and_checks": ["DFT, from structures that the learned potential PET-MAD proposed. Each semilocal functional has its own relaxations, and any other method is a single point on those of r²SCAN+rVV10. The nearest checks against measurements follow, for r²SCAN+rVV10. The tetragonal phase's energy over the monoclinic's at 0 K, against the heats of that change in hot HfO2 and ZrO2: 28% too high on 2 values (mark 30%); the change is 98% off. This missed our marks. Whether the dopants with which one lab found a high remanent polarisation (Y, La, Sr, Ba, Nd, Sm and Er) favour polar over monoclinic HfO2, at 6.25%, more than those with a low one (Al, Ga, In, Mg, Co and Ni): 42 of 42 pairs go the right way. This met our marks. The order within either group wasn't tested. Which way HfO2's phases move with more Y, Sr, Ba, Mg or Ce, against experiment: 5 of 6 go the right way. This met our marks. The wrong one is Mg's."], "members": [{"member": "Sr", "note": "The polar phase isn't kept in LDA. In r²SCAN+rVV10 the tetragonal cell is nearer to the cubic phase than to the tetragonal one. Its own record lists a doubt. The cell that is listed as tetragonal is so only on average. It has distorted with the cell's own period, and only 39% of the Hf and Zr that could have eight bonds keep them. An undistorted tetragonal phase would lie higher.", "r²SCAN": -69.5, "PBEsol": -73.2, "HSE06": -69.3}, {"member": "Mg", "note": "Its own record lists a doubt. Of two searches for the stress-free polar phase, before any neutral vacancy was added, the less distorted cell was kept, which lay 22% of the way to another phase or variant. The other, at 36%, was 7 meV per formula unit lower in r²SCAN+rVV10.", "r²SCAN": -35.3, "PBEsol": -41.0, "LDA": -58.5, "HSE06": -35.6}, {"member": "Ca", "note": "The polar phase isn't kept in r²SCAN. Its own record lists a doubt. The cell that is listed as the polar phase is strongly distorted, and lies 28% of the way to the tetragonal phase.", "PBEsol": -53.1, "LDA": -70.3, "HSE06": -50.5}, {"member": "Ba", "note": "Its own record lists a doubt. The cell that is listed as the polar phase is strongly distorted, and lies 30% of the way to the tetragonal phase. The cell that is listed as tetragonal is so only on average. It has distorted with the cell's own period, and only 33% of the Hf and Zr that could have eight bonds keep them. An undistorted tetragonal phase would lie higher. In PBEsol, the tetragonal phase distorted past our own limits for counting it as that phase. In LDA, the tetragonal phase distorted past our own limits for counting it as that phase.", "r²SCAN": -48.3, "HSE06": -48.6}, {"member": "Be", "note": "Its own record lists a doubt. Of two searches for the stress-free polar phase, before any neutral vacancy was added, the less distorted cell was kept, which lay 24% of the way to another phase or variant. The other, at 27%, was 17 meV per formula unit lower in r²SCAN+rVV10. The cell that is listed as tetragonal is so only on average. It has distorted with the cell's own period, and only 50% of the Hf and Zr that could have eight bonds keep them. An undistorted tetragonal phase would lie higher. In r²SCAN, the tetragonal phase distorted past our own limits for counting it as that phase.", "PBEsol": -101.5, "LDA": -114.3, "HSE06": -103.5}, {"member": "Zn", "note": "Its own record lists a doubt. The cell that is listed as tetragonal is so only on average. It has distorted with the cell's own period, and only 50% of the Hf and Zr that could have eight bonds keep them. An undistorted tetragonal phase would lie higher.", "r²SCAN": -49.0, "PBEsol": -50.3, "LDA": -62.3, "HSE06": -50.1}, {"member": "Cd", "note": "The polar phase isn't kept in LDA. Its own record lists a doubt. The cell that is listed as the polar phase is strongly distorted, and lies 31% of the way to the tetragonal phase. The cell that is listed as tetragonal is so only on average. It has distorted with the cell's own period, and only 66% of the Hf and Zr that could have eight bonds keep them. An undistorted tetragonal phase would lie higher.", "r²SCAN": -53.5, "PBEsol": -57.8, "HSE06": -53.5}, {"member": "Pb", "note": "Its own record lists a doubt. The cell that is listed as tetragonal is so only on average. It has distorted with the cell's own period, and only 39% of the Hf and Zr that could have eight bonds keep them. An undistorted tetragonal phase would lie higher.", "r²SCAN": -21.7, "PBEsol": -29.2, "HSE06": -25.2}, {"member": "Ni", "note": "The polar phase isn't kept in LDA.", "r²SCAN": -31.5, "PBEsol": -35.8, "HSE06": -32.2}, {"member": "Co", "r²SCAN": -31.9, "PBEsol": -35.9, "LDA": -54.1, "HSE06": -33.3}, {"member": "Mn", "note": "Its own record lists a doubt. Of two searches for the stress-free polar phase, before any neutral vacancy was added, the less distorted cell was kept, which lay 20% of the way to another phase or variant. The other, at 28%, was 5 meV per formula unit lower in r²SCAN+rVV10. In the tetragonal phase the DFT code warned of lower_energy_magnetic_state.", "r²SCAN": -30.5, "PBEsol": -31.9, "LDA": -48.0, "HSE06": -32.3}]}, {"quantity": "the polar phase's gap, in eV", "methods_and_checks": ["DFT, from structures that the learned potential PET-MAD proposed. Each semilocal functional has its own relaxations, and any other method is a single point on those of r²SCAN+rVV10. The gap counts a defect's level. The nearest checks against measurements follow. The HSE06 gap, against a film of Hf0.5Zr0.5O2: 6% too high on 1 value (mark 10%). This met our marks."], "members": [{"member": "Sr", "note": "The polar phase isn't kept in LDA.", "r²SCAN+rVV10": 4.02, "r²SCAN": 4.04, "PBEsol": 3.54, "HSE06": 5.11}, {"member": "Mg", "note": "Its own record lists a doubt. Of two searches for the stress-free polar phase, before any neutral vacancy was added, the less distorted cell was kept, which lay 22% of the way to another phase or variant. The other, at 36%, was 7 meV per formula unit lower in r²SCAN+rVV10.", "r²SCAN+rVV10": 4.0, "r²SCAN": 4.03, "PBEsol": 3.54, "LDA": 3.52, "HSE06": 5.1}, {"member": "Ca", "note": "The polar phase isn't kept in r²SCAN. Its own record lists a doubt. The cell that is listed as the polar phase is strongly distorted, and lies 28% of the way to the tetragonal phase.", "r²SCAN+rVV10": 3.96, "PBEsol": 3.5, "LDA": 3.48, "HSE06": 5.03}, {"member": "Ba", "note": "Its own record lists a doubt. The cell that is listed as the polar phase is strongly distorted, and lies 30% of the way to the tetragonal phase.", "r²SCAN+rVV10": 4.09, "r²SCAN": 4.11, "PBEsol": 3.61, "LDA": 3.61, "HSE06": 5.21}, {"member": "Be", "note": "Its own record lists a doubt. Of two searches for the stress-free polar phase, before any neutral vacancy was added, the less distorted cell was kept, which lay 24% of the way to another phase or variant. The other, at 27%, was 17 meV per formula unit lower in r²SCAN+rVV10.", "r²SCAN+rVV10": 4.17, "r²SCAN": 4.2, "PBEsol": 3.69, "LDA": 3.69, "HSE06": 5.27}, {"member": "Zn", "r²SCAN+rVV10": 3.92, "r²SCAN": 3.96, "PBEsol": 3.5, "LDA": 3.48, "HSE06": 5.1}, {"member": "Cd", "note": "The polar phase isn't kept in LDA. Its own record lists a doubt. The cell that is listed as the polar phase is strongly distorted, and lies 31% of the way to the tetragonal phase.", "r²SCAN+rVV10": 3.78, "r²SCAN": 3.8, "PBEsol": 3.33, "HSE06": 4.88}, {"member": "Pb", "r²SCAN+rVV10": 3.19, "r²SCAN": 3.24, "PBEsol": 2.76, "LDA": 2.71, "HSE06": 3.95}, {"member": "Ni", "note": "The polar phase isn't kept in LDA.", "r²SCAN+rVV10": 2.28, "r²SCAN": 2.32, "PBEsol": 0.74, "HSE06": 4.5}, {"member": "Co", "r²SCAN+rVV10": 1.88, "r²SCAN": 1.89, "PBEsol": 0.42, "LDA": 0.08, "HSE06": 4.15}, {"member": "Mn", "note": "Its own record lists a doubt. Of two searches for the stress-free polar phase, before any neutral vacancy was added, the less distorted cell was kept, which lay 20% of the way to another phase or variant. The other, at 28%, was 5 meV per formula unit lower in r²SCAN+rVV10.", "r²SCAN+rVV10": 1.86, "r²SCAN": 1.98, "PBEsol": 1.21, "LDA": 0.87, "HSE06": 3.38}], "agreement": {"margin": 0.03, "all methods": {"on_each_member's_sign": {"agree": 11, "disagree": 0}, "on_each_pair's_order": {"agree": 47, "disagree": 5, "too_close_to_tell": 3}}, "PBEsol against r²SCAN+rVV10": {"on_each_member's_sign": {"agree": 11, "disagree": 0}, "on_each_pair's_order": {"agree": 51, "disagree": 1, "too_close_to_tell": 3}, "mean_difference": -0.665, "mean_absolute_difference_as_percent_of_the_mean_size": 19.7, "mean_absolute_difference_in_changes_between_members_as_percent_of_their_mean_size": 37.9}, "HSE06 against r²SCAN+rVV10": {"on_each_member's_sign": {"agree": 11, "disagree": 0}, "on_each_pair's_order": {"agree": 48, "disagree": 3, "too_close_to_tell": 4}, "mean_difference": 1.32, "mean_absolute_difference_as_percent_of_the_mean_size": 39.1, "mean_absolute_difference_in_changes_between_members_as_percent_of_their_mean_size": 49.7}, "r²SCAN against r²SCAN+rVV10": {"on_each_member's_sign": {"agree": 10, "disagree": 0}, "on_each_pair's_order": {"agree": 43, "disagree": 0, "too_close_to_tell": 2}, "mean_difference": 0.038, "mean_absolute_difference_as_percent_of_the_mean_size": 1.1, "mean_absolute_difference_in_changes_between_members_as_percent_of_their_mean_size": 2.9}, "LDA against r²SCAN+rVV10": {"on_each_member's_sign": {"agree": 8, "disagree": 0}, "on_each_pair's_order": {"agree": 26, "disagree": 0, "too_close_to_tell": 2}, "mean_difference": -0.704, "mean_absolute_difference_as_percent_of_the_mean_size": 20.8, "mean_absolute_difference_in_changes_between_members_as_percent_of_their_mean_size": 40.7}}}, {"quantity": "the barrier to uniform reversal by the tetragonal structure, in meV per formula unit", "methods_and_checks": ["DFT, from structures that the learned potential PET-MAD proposed. Each semilocal functional has its own relaxations, and any other method is a single point on those of r²SCAN+rVV10. A barrier is its top over the starting state, so it leaves out the larger climb from any lower structure on the way. Barriers have no measured values. The nearest checks against measurements follow, for r²SCAN+rVV10. The steepest slope of a uniform reversal's energy against its polarisation, on the route where it's least, against the coercive fields along c of (111) HfO2 films with Ce, Y or Zr: 7.7 times as large on 5 values (mark 50%). This missed our marks. Films switch by nuclei and moving walls."], "members": [{"member": "Sr", "note": "No value, as the reversed state relaxed to a structure nearer to the cubic phase."}, {"member": "Mg", "note": "Its own record lists a doubt. Of two searches for the stress-free polar phase, before any neutral vacancy was added, the less distorted cell was kept, which lay 22% of the way to another phase or variant. The other, at 36%, was 7 meV per formula unit lower in r²SCAN+rVV10. In LDA, the reversed state of the route by the tetragonal structure relaxed to a structure nearer to the tetragonal phase. The free path reaches the same state as the route by the tetragonal structure over a lower top whose rows are also in step, so that band's barrier may be only an upper bound. The rest of the free path needn't be uniform, though.", "r²SCAN": 18.6, "PBEsol": 17.4, "HSE06": 17.0}, {"member": "Ca", "note": "No value, as the reversed state distorted past our own limits for counting it as that phase, or changed its variant."}, {"member": "Ba", "note": "No value, as the reversed state relaxed to a structure nearer to the tetragonal phase."}, {"member": "Be", "note": "No value, as the reversed state relaxed to a structure nearer to the tetragonal phase."}, {"member": "Zn", "note": "No value, as the reversed state relaxed to a structure nearer to the tetragonal phase."}, {"member": "Cd", "note": "No value, as the reversed state relaxed to a structure nearer to the tetragonal phase."}, {"member": "Pb", "note": "No value, as the reversed state relaxed to a structure nearer to the tetragonal phase."}, {"member": "Ni", "note": "The polar phase isn't kept in LDA. Its own record lists a doubt. The free path reaches the same state as the route by the tetragonal structure over a lower top whose rows are also in step, so that band's barrier may be only an upper bound. The rest of the free path needn't be uniform, though.", "r²SCAN": 21.7, "PBEsol": 17.2, "HSE06": 20.7}, {"member": "Co", "note": "No value, as the reversed state relaxed to a structure nearer to the tetragonal phase."}, {"member": "Mn", "note": "Its own record lists a doubt. Of two searches for the stress-free polar phase, before any neutral vacancy was added, the less distorted cell was kept, which lay 20% of the way to another phase or variant. The other, at 28%, was 5 meV per formula unit lower in r²SCAN+rVV10. The free path reaches the same state as the route by the tetragonal structure over a lower top whose rows are also in step, so that band's barrier may be only an upper bound. The rest of the free path needn't be uniform, though. In images of the route by the tetragonal structure, the DFT code warned of lower_energy_magnetic_state.", "r²SCAN": 16.1, "LDA": 10.2, "HSE06": 15.0}]}, {"quantity": "the barrier to uniform reversal across the cation planes, in meV per formula unit", "methods_and_checks": ["DFT, from structures that the learned potential PET-MAD proposed. Each semilocal functional has its own relaxations, and any other method is a single point on those of r²SCAN+rVV10. A barrier is its top over the starting state, so it leaves out the larger climb from any lower structure on the way. Barriers have no measured values. The nearest checks against measurements follow, for r²SCAN+rVV10. The steepest slope of a uniform reversal's energy against its polarisation, on the route where it's least, against the coercive fields along c of (111) HfO2 films with Ce, Y or Zr: 7.7 times as large on 5 values (mark 50%). This missed our marks. Films switch by nuclei and moving walls."], "members": [{"member": "Sr", "note": "No value, as the reversed state relaxed to a structure nearer to the tetragonal phase."}, {"member": "Mg", "note": "Its own record lists a doubt. Of two searches for the stress-free polar phase, before any neutral vacancy was added, the less distorted cell was kept, which lay 22% of the way to another phase or variant. The other, at 36%, was 7 meV per formula unit lower in r²SCAN+rVV10.", "r²SCAN+rVV10": 142.1, "r²SCAN": 150.4, "PBEsol": 139.4, "LDA": 138.5, "HSE06": 166.1}, {"member": "Ca", "note": "The polar phase isn't kept in r²SCAN. Its own record lists a doubt. The cell that is listed as the polar phase is strongly distorted, and lies 28% of the way to the tetragonal phase. In LDA, the reversed state of the route across the cation planes relaxed to a structure nearer to the tetragonal phase. On the route across the cation planes, in r²SCAN+rVV10 and PBEsol, an atom ends on another site than its own, as when it fills a vacancy. That hop is part of the route's energies and of the charge that it moves.", "PBEsol": 172.2, "HSE06": 194.0}, {"member": "Ba", "note": "Its own record lists a doubt. The cell that is listed as the polar phase is strongly distorted, and lies 30% of the way to the tetragonal phase. In LDA, the reversed state of the route across the cation planes relaxed to a structure nearer to the cubic phase. On the route across the cation planes, in r²SCAN+rVV10, r²SCAN and PBEsol, an atom ends on another site than its own, as when it fills a vacancy. That hop is part of the route's energies and of the charge that it moves.", "r²SCAN": 98.8, "PBEsol": 97.9, "HSE06": 111.7}, {"member": "Be", "note": "No value, as the reversed state relaxed to a structure nearer to the tetragonal phase."}, {"member": "Zn", "note": "Its own record lists a doubt. In LDA, the reversed state of the route across the cation planes relaxed to a structure nearer to the tetragonal phase.", "r²SCAN+rVV10": 134.4, "r²SCAN": 140.5, "PBEsol": 133.6, "HSE06": 152.3}, {"member": "Cd", "note": "No value, as the reversed state distorted past our own limits for counting it as that phase, or changed its variant."}, {"member": "Pb", "r²SCAN+rVV10": 105.6, "r²SCAN": 114.9, "PBEsol": 107.8, "LDA": 104.4, "HSE06": 133.0}, {"member": "Ni", "note": "The polar phase isn't kept in LDA.", "r²SCAN+rVV10": 141.6, "r²SCAN": 150.4, "PBEsol": 138.8, "HSE06": 168.6}, {"member": "Co", "note": "No value, as the reversed state relaxed to a structure nearer to the tetragonal phase."}, {"member": "Mn", "note": "Its own record lists a doubt. Of two searches for the stress-free polar phase, before any neutral vacancy was added, the less distorted cell was kept, which lay 20% of the way to another phase or variant. The other, at 28%, was 5 meV per formula unit lower in r²SCAN+rVV10.", "r²SCAN+rVV10": 142.4, "r²SCAN": 151.4, "PBEsol": 138.1, "LDA": 135.8, "HSE06": 169.1}]}, {"quantity": "the barrier on the lowest free path found, in meV per formula unit", "methods_and_checks": ["DFT, from structures that the learned potential PET-MAD proposed. Each semilocal functional has its own relaxations, and any other method is a single point on those of r²SCAN+rVV10. A barrier is its top over the starting state, so it leaves out the larger climb from any lower structure on the way. On a free path the rows of atoms needn't reverse in step, so its barrier depends on the cell's size. The main method is r²SCAN+rVV10. The other methods have only the saddle that is highest in the main one. Barriers have no measured values. The nearest checks against measurements follow, for r²SCAN+rVV10. The steepest slope of a uniform reversal's energy against its polarisation, on the route where it's least, against the coercive fields along c of (111) HfO2 films with Ce, Y or Zr: 7.7 times as large on 5 values (mark 50%). This missed our marks. Films switch by nuclei and moving walls."], "members": [{"member": "Sr", "note": "No value, for a reason that its own record gives."}, {"member": "Mg", "note": "Its rows are in step at its top. Not every route had a reversed state to search towards. Its own record lists a doubt. Of two searches for the stress-free polar phase, before any neutral vacancy was added, the less distorted cell was kept, which lay 22% of the way to another phase or variant. The other, at 36%, was 7 meV per formula unit lower in r²SCAN+rVV10. In LDA no saddle was found near the free path's top, so it has no value there.", "r²SCAN+rVV10": 14.3, "r²SCAN": 14.5, "PBEsol": 13.7, "HSE06": 14.2}, {"member": "Ca", "note": "The polar phase isn't kept in r²SCAN. Not every route had a reversed state to search towards. The free path began as the route across the cation planes. Its own record lists a doubt. The cell that is listed as the polar phase is strongly distorted, and lies 28% of the way to the tetragonal phase. On the route across the cation planes, in r²SCAN+rVV10 and PBEsol, an atom ends on another site than its own, as when it fills a vacancy. That hop is part of the route's energies and of the charge that it moves.", "PBEsol": 60.2, "LDA": 68.3, "HSE06": 63.7}, {"member": "Ba", "note": "Not every route had a reversed state to search towards. The free path began as the route across the cation planes. Its own record lists a doubt. The cell that is listed as the polar phase is strongly distorted, and lies 30% of the way to the tetragonal phase. On the route across the cation planes, in r²SCAN+rVV10, r²SCAN and PBEsol, an atom ends on another site than its own, as when it fills a vacancy. That hop is part of the route's energies and of the charge that it moves. The free path's top lies at 1.01 eV a cell in PET-MAD and 0.61 in r²SCAN+rVV10, where an atom has moved 0.59 Å from the path. So the search is a poor guide here, and it wasn't tested that this saddle still joins the two states.", "PBEsol": 24.5, "HSE06": 28.7}, {"member": "Be", "note": "No value, for a reason that its own record gives."}, {"member": "Zn", "note": "Not every route had a reversed state to search towards. Its own record lists a doubt. In LDA no saddle was found near the free path's top, so it has no value there.", "r²SCAN+rVV10": 49.6, "r²SCAN": 47.8, "PBEsol": 47.2, "HSE06": 46.9}, {"member": "Cd", "note": "No value, for a reason that its own record gives."}, {"member": "Pb", "note": "Not every route had a reversed state to search towards.", "r²SCAN+rVV10": 40.6, "r²SCAN": 45.5, "PBEsol": 40.5, "LDA": 38.4}, {"member": "Ni", "note": "The polar phase isn't kept in LDA. Its rows are in step at its top. Not every route had a reversed state to search towards.", "r²SCAN+rVV10": 15.4, "r²SCAN": 16.4, "PBEsol": 11.9, "HSE06": 17.7}, {"member": "Co", "note": "No value, for a reason that its own record gives."}, {"member": "Mn", "note": "Its rows are in step at its top. Not every route had a reversed state to search towards. Its own record lists a doubt. Of two searches for the stress-free polar phase, before any neutral vacancy was added, the less distorted cell was kept, which lay 20% of the way to another phase or variant. The other, at 28%, was 5 meV per formula unit lower in r²SCAN+rVV10.", "r²SCAN+rVV10": 12.2, "r²SCAN": 12.1, "PBEsol": 10.7, "LDA": 8.3, "HSE06": 12.4}]}, {"quantity": "the polarisation that reverses by the tetragonal structure, in μC/cm²", "methods_and_checks": ["DFT, from structures that the learned potential PET-MAD proposed. Each semilocal functional has its own relaxations, and any other method is a single point on those of r²SCAN+rVV10. The nearest checks against measurements follow, for r²SCAN+rVV10. The polarisation by the tetragonal route, against spontaneous ones inferred from Y-doped HfO2 films: 12% off on 3 values (mark 20%). This met our marks. That polarisation, against √3 times the remanent one of (111) HfO2 films with Ce, Y or Zr: 2.1 times as large on 5 values (mark 20%); the changes are 46% off; 2 of 2 go the right way. This missed our marks. A remanent value counts only the part of a film that is polar and switches."], "members": [{"member": "Sr", "note": "No value, as the reversed state relaxed to a structure nearer to the cubic phase."}, {"member": "Mg", "note": "Its own record lists a doubt. Of two searches for the stress-free polar phase, before any neutral vacancy was added, the less distorted cell was kept, which lay 22% of the way to another phase or variant. The other, at 36%, was 7 meV per formula unit lower in r²SCAN+rVV10. In LDA, the reversed state of the route by the tetragonal structure relaxed to a structure nearer to the tetragonal phase.", "r²SCAN+rVV10": 39.3, "r²SCAN": 39.2, "PBEsol": 41.0}, {"member": "Ca", "note": "No value, as the reversed state distorted past our own limits for counting it as that phase, or changed its variant."}, {"member": "Ba", "note": "No value, as the reversed state relaxed to a structure nearer to the tetragonal phase."}, {"member": "Be", "note": "No value, as the reversed state relaxed to a structure nearer to the tetragonal phase."}, {"member": "Zn", "note": "No value, as the reversed state relaxed to a structure nearer to the tetragonal phase."}, {"member": "Cd", "note": "No value, as the reversed state relaxed to a structure nearer to the tetragonal phase."}, {"member": "Pb", "note": "No value, as the reversed state relaxed to a structure nearer to the tetragonal phase."}, {"member": "Ni", "note": "The polar phase isn't kept in LDA.", "r²SCAN+rVV10": 38.8, "r²SCAN": 38.6, "PBEsol": 40.4}, {"member": "Co", "note": "No value, as the reversed state relaxed to a structure nearer to the tetragonal phase."}, {"member": "Mn", "note": "Its own record lists a doubt. Of two searches for the stress-free polar phase, before any neutral vacancy was added, the less distorted cell was kept, which lay 20% of the way to another phase or variant. The other, at 28%, was 5 meV per formula unit lower in r²SCAN+rVV10. In images of the route by the tetragonal structure, the DFT code warned of lower_energy_magnetic_state.", "r²SCAN+rVV10": 40.4, "r²SCAN": 40.2, "PBEsol": 42.4, "LDA": 41.0}], "agreement": {"all methods": {"on_each_member's_sign": {"agree": 3, "disagree": 0}, "on_each_pair's_order": {"agree": 3, "disagree": 0}}, "r²SCAN against r²SCAN+rVV10": {"on_each_member's_sign": {"agree": 3, "disagree": 0}, "on_each_pair's_order": {"agree": 3, "disagree": 0}, "mean_difference": -0.167, "mean_absolute_difference_as_percent_of_the_mean_size": 0.4, "mean_absolute_difference_in_changes_between_members_as_percent_of_their_mean_size": 6.3}, "PBEsol against r²SCAN+rVV10": {"on_each_member's_sign": {"agree": 3, "disagree": 0}, "on_each_pair's_order": {"agree": 3, "disagree": 0}, "mean_difference": 1.77, "mean_absolute_difference_as_percent_of_the_mean_size": 4.5, "mean_absolute_difference_in_changes_between_members_as_percent_of_their_mean_size": 25.0}}}, {"quantity": "the polarisation that reverses across the cation planes, in μC/cm²", "methods_and_checks": ["DFT, from structures that the learned potential PET-MAD proposed. Each semilocal functional has its own relaxations, and any other method is a single point on those of r²SCAN+rVV10. The nearest checks against measurements follow, for r²SCAN+rVV10. The polarisation by the tetragonal route, against spontaneous ones inferred from Y-doped HfO2 films: 12% off on 3 values (mark 20%). This met our marks. That polarisation, against √3 times the remanent one of (111) HfO2 films with Ce, Y or Zr: 2.1 times as large on 5 values (mark 20%); the changes are 46% off; 2 of 2 go the right way. This missed our marks. A remanent value counts only the part of a film that is polar and switches."], "members": [{"member": "Sr", "note": "No value, as the reversed state relaxed to a structure nearer to the tetragonal phase."}, {"member": "Mg", "note": "Its own record lists a doubt. Of two searches for the stress-free polar phase, before any neutral vacancy was added, the less distorted cell was kept, which lay 22% of the way to another phase or variant. The other, at 36%, was 7 meV per formula unit lower in r²SCAN+rVV10.", "r²SCAN+rVV10": 73.0, "r²SCAN": 73.3, "PBEsol": 72.6, "LDA": 74.8}, {"member": "Ca", "note": "The polar phase isn't kept in r²SCAN. Its own record lists a doubt. The cell that is listed as the polar phase is strongly distorted, and lies 28% of the way to the tetragonal phase. In LDA, the reversed state of the route across the cation planes relaxed to a structure nearer to the tetragonal phase. On the route across the cation planes, in r²SCAN+rVV10 and PBEsol, an atom ends on another site than its own, as when it fills a vacancy. That hop is part of the route's energies and of the charge that it moves.", "PBEsol": 72.0}, {"member": "Ba", "note": "Its own record lists a doubt. The cell that is listed as the polar phase is strongly distorted, and lies 30% of the way to the tetragonal phase. In LDA, the reversed state of the route across the cation planes relaxed to a structure nearer to the cubic phase. On the route across the cation planes, in r²SCAN+rVV10, r²SCAN and PBEsol, an atom ends on another site than its own, as when it fills a vacancy. That hop is part of the route's energies and of the charge that it moves.", "r²SCAN": 67.6, "PBEsol": 67.8}, {"member": "Be", "note": "No value, as the reversed state relaxed to a structure nearer to the tetragonal phase."}, {"member": "Zn", "note": "Its own record lists a doubt. In LDA, the reversed state of the route across the cation planes relaxed to a structure nearer to the tetragonal phase.", "r²SCAN+rVV10": 69.2, "r²SCAN": 69.3, "PBEsol": 69.1}, {"member": "Cd", "note": "No value, as the reversed state distorted past our own limits for counting it as that phase, or changed its variant."}, {"member": "Pb", "r²SCAN+rVV10": 61.4, "r²SCAN": 63.6, "PBEsol": 61.8}, {"member": "Ni", "note": "The polar phase isn't kept in LDA.", "r²SCAN+rVV10": 72.5, "r²SCAN": 73.3}, {"member": "Co", "note": "No value, as the reversed state relaxed to a structure nearer to the tetragonal phase."}, {"member": "Mn", "note": "Its own record lists a doubt. Of two searches for the stress-free polar phase, before any neutral vacancy was added, the less distorted cell was kept, which lay 20% of the way to another phase or variant. The other, at 28%, was 5 meV per formula unit lower in r²SCAN+rVV10.", "r²SCAN+rVV10": 71.9, "r²SCAN": 72.2, "PBEsol": 71.6, "LDA": 73.4}]}]}